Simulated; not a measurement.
{"step": "Si2H6* → 2 SiH3*", "covered_by": "C6H6*, 3 in the cell, or 1.7 a nm²", "abbreviations": {"C6H6": "benzene, C6H6"}, "face": "C54-TiSi₂(111)", "about": "Part of a network of reactions for the thermal atomic layer deposition of TiSi2 on itself. The slab was cut from the crystal at rev-vdW-DF2's lattice (a = 4.805, b = 8.267, c = 8.541 Å), and is 6.9 Å thick, with its lowest 42% of atoms held and Si outermost. In rev-vdW-DF2 it had the lowest surface energy of 26 endings of 9 low-index faces that aren't polar, each in its smallest cell, at chemical potentials midway between those of the film's equilibria with its two neighbouring solids. In rev-vdW-DF2's tests of this slab with Cl, CO and an adatom, a finer k-mesh than the energies' moved an energy of adsorption by up to 0.01 eV (1.1%), a wider cell (where the site was the same) by 0.006 eV (0.5%), and more held layers by 0.04 eV (3.5%), where the percentages are of those energies' mean size. The film is taken to be this form of the crystal, though it may grow in another, or be amorphous.", "method": "Plane-wave PAW DFT in our DFT code. rev-vdW-DF2 made the structures and vibrations, from starts that learned potentials proposed, and r²SCAN+rVV10, optB88-vdW and RPBE are single points on those structures. optB88-vdW is close kin to rev-vdW-DF2, so their agreement shows little. RPBE has no dispersion, so it binds large fragments too weakly, to the slab and to each other. A star marks what is adsorbed. Energies are electronic, with no zero-point energy unless they say so. PET-MAD ran with D3 dispersion. The slab is Ti32Si64, with its lowest 40 atoms held, in a cell of 1.82 nm² by 25 Å, with a dipole correction. Its k-mesh is 2×2 shifted for structures and 2×2 shifted for energies, which are extrapolated from a Gaussian smearing of 0.2 eV. Each energy had a search for lower electronic states. rev-vdW-DF2's also tested for a magnet, and the other methods have spin only where it found one. In a bond or a structure the slab's atoms are marked (s) and the layer's (l), and z is from the slab's highest atom under the layer alone. Atoms count as bonded within 1.22 times the sum of their covalent radii plus 0.1 Å, and hollows of different stacking aren't told apart. Wavenumbers are with the slab held still, so by the reduced mass the stretch of a bond to one of its atoms is too low, by up to about half where that atom is much the lighter. The layer is held still too, so the stretch of a heavy atom's bond to one of its light atoms can be several times too low. The layer's copies are spectators, and whatever the equation names is added to them. Every structure has that same count, which stay whole on the slab but are arranged anew, and its energy is taken against the layer alone, as its own search arranged it, which needn't be the lowest way. What is added can squeeze the spectators into the rest of a small cell, which can cost more than on a wide face at this coverage. Only a metal atom that is added, bare or in a complex, may bond to spectators, and not if one of its ligands is their like. Any other bond to one counts as another species, and so as another step. Whether such a layer would form, or last at a process's temperature, isn't tested here. Each reactant and product is at its lowest found, in a cell of its own with the whole layer. But Si2H6* was sought by landing the free molecule, so a lower form may lie behind a barrier. A path may pass through such a form, and the values still count from the given one.", "the_layer_alone_in_rev-vdW-DF2": {"copies_by_their_bonds": {"no bond to the slab": 3}}, "search": "The learned potential PET-MAD began 18 scans and 40 guesses with the bonds half made, tried tops in 80 further arrangements of the spectators, and refined the lowest. DFT tried 2 of its lowest paths, and a lower one may exist. Moves between sites, of the spectators too, are taken to be faster than the step.", "known_errors": ["Against 15 barriers of small molecules on Ru, Rh, Ir and NiAl, derived from measurements (three are those of functionals that match molecular beams, one of them RPBE), the mean absolute error was 0.41 eV (46% of the mean size) in rev-vdW-DF2, 0.50 (55%) in r²SCAN+rVV10, 0.35 (39%) in optB88-vdW and 0.16 (18%) in RPBE. On average rev-vdW-DF2 put the 7 from the gas 0.56 eV (77%) too low, the 5 splittings on the surface 0.29 eV (31%) too low and the 3 recombinations 0.28 eV (22%) too high. In rev-vdW-DF2, 29 differences between them of over 0.2 eV (0.87 on average) were 58% off, and 86% had the right sign. So rev-vdW-DF2 missed our pass mark (0.2 eV and 25%, with differences under 50% off and 85% right in sign). RPBE met it. Trends between faces are barely tested. No measured case had a halogen, a precursor or a large ligand, or was on Mo or a silicide.", "That check is of clean faces. Among spectators only two values were checked, water's binding among O on Ru and CO's barrier to burning among O on Rh (with 0.44 of a layer, against the measured 0.5), and the mean absolute error was 0.18 eV (20% of the mean size) in rev-vdW-DF2, 0.33 (37%) in r²SCAN+rVV10, 0.18 (21%) in optB88-vdW and 0.27 (30%) in RPBE. These are too few for a pass.", "A lower arrangement may exist. A fragment that is no step's reactant has seldom had such a start.", "Of 161 random states and tops on covered faces, a search twice as long from another seed found one lower by over 0.1 eV for 29 (18%), by 1.12 eV at most, and only a higher one for 25. It found one for 1 of the 2 that had none.", "In 14 random cases with no spin in the narrower cells, VASP's r²SCAN+rVV10 gave the saddles' heights over their two ends within 0.008 eV of this program's on average (1.0% of their mean size), and 0.04 eV at worst."], "outcome": "The top is a saddle that was converged on DFT's forces, with a negative curvature along its mode. DFT relaxations from its two sides gave the structures before and after it. Those could stop at 0.05 eV/Å, so either may be a shelf and no true minimum. The saddle's mode hardly changes the reacting Si–Si distance, so it's mainly another motion, such as a turn, a slide or an approach to the slab.", "top_above_the_reactants_eV": {"covered": {"r²SCAN+rVV10": 0.12, "optB88-vdW": 0.29, "RPBE": 0.39}}, "top_above_the_free_molecule_eV": {"covered": {"r²SCAN+rVV10": -0.57, "optB88-vdW": -0.4, "RPBE": 0.54, "signs": "differ, but only by RPBE's"}}, "top_above_the_products_eV": {"covered": {"r²SCAN+rVV10": 0.48, "optB88-vdW": 0.58}}, "reaction_energy_eV": {"covered": {"rev-vdW-DF2": -0.32, "r²SCAN+rVV10": -0.35, "optB88-vdW": -0.29, "RPBE": -0.17, "range": "0.18 eV, 64% of their mean size (0.06 eV without RPBE)", "signs": "agree"}}, "entrance": "PET-MAD pressed the molecule through the layer onto the slab and lifted it off in several ways, and DFT relaxed only the highest point of the lowest one or two, with the height of its centre held and springs that keep its bonds from stretching far, which can raise it. A point whose layer then moved by over 0.8 Å is passed over, so the easiest way in may be lower. It lay 5.4 Å from the slab, and at -0.19 eV against the free molecule in rev-vdW-DF2. So no clear barrier over the gas was seen, but the potential may hide one further in. The layer moved by up to 0.8 Å in that relaxation, so a point further in may lie higher.", "rates": {"about": "By transition-state theory, at kT/h over the highest in free energy of the top and the two sides, with no tunnelling, diffusion or count of equivalent paths. Where two fragments meet, a constant is per site, and is to be multiplied by both coverages. The adsorbate's atoms vibrate harmonically on a rigid slab, with imaginary modes and those under 50 cm⁻¹ raised to that, which understates the entropy of what is loosely bound. They leave out the layer's own vibrations and the entropy of its arrangements.", "°C": [200, 300, 400], "forward": {"rev-vdW-DF2_zero_point_change_to_the_top_eV": -0.04, "rev-vdW-DF2_prefactor_over_the_top_at_300_°C_per_s": "7.2e+11", "log10_rate_constant_per_s": {"rev-vdW-DF2": [10.7, 10.9, 11.0], "r²SCAN+rVV10": [11.0, 11.2, 11.3], "optB88-vdW": [9.2, 9.7, 10.0], "RPBE": [8.1, 8.8, 9.2], "range": [2.9, 2.4, 2.1], "range_without_RPBE": [1.8, 1.5, 1.3]}}, "backward": {"rev-vdW-DF2_zero_point_change_to_the_top_eV": -0.09, "rev-vdW-DF2_prefactor_over_the_top_at_300_°C_per_s": "4.9e+12", "log10_rate_constant_per_s": {"rev-vdW-DF2": [8.5, 9.3, 9.9], "r²SCAN+rVV10": [8.5, 9.3, 9.8], "optB88-vdW": [7.4, 8.4, 9.1], "RPBE": [7.6, 8.5, 9.2], "range": [1.1, 0.9, 0.8], "range_without_RPBE": [1.1, 0.9, 0.8]}}, "from_the_gas": {"about": "Of an ideal gas that is trapped at every collision, and then either leaves or takes this step, on 15 sites a nm². It assumes a free way to where the path begins, which may be a ready hole in the layer, so the real chance may be orders of magnitude lower.", "collisions_per_site_and_s_at_10_Pa": [10000.0, 9300.0, 8600.0], "log10_chance_per_collision_if_the_way_in_is_free": {"rev-vdW-DF2": [0.0, 0.0, -0.2], "r²SCAN+rVV10": [0.0, 0.0, -0.2], "optB88-vdW": [-0.2, -0.6, -1.0], "RPBE": [-9.7, -8.7, -8.0], "range": [9.7, 8.7, 7.8], "range_without_RPBE": [0.2, 0.6, 0.8]}}}, "in_rev-vdW-DF2": {"apart": {"Si2H6*": "Si to 1 Si and 1 Ti; H to 1 Si and 1 Ti", "SiH3*": "Si to 1 Si and 1 Ti; H to 1 Ti"}, "along_the_path": {"before": {"eV_against_the_top_on_the_structures_mesh": -0.09, "parting_Si1–Si5_Å": 2.8, "bonded": "Si to 1 Si and 1 Ti (×2); H to 1 Ti (×2)"}, "top": {"eV_against_the_top_on_the_structures_mesh": 0.0, "parting_Si1–Si5_Å": 2.81, "bonded": "Si to 1 Si and 1 Ti (×2); H to 1 Ti (×2)"}, "after": {"eV_against_the_top_on_the_structures_mesh": -0.26, "parting_Si1–Si5_Å": 3.24, "bonded": "Si to 1 Si and 1 Ti; H to 1 Ti; Si to 2 Si and 1 Ti; H to 1 Si and 1 Ti"}}, "at_the_top": {"bonds_to_the_slab_Å": {"Si1–Si(s)": [2.38], "Si1–Ti(s)": [2.83], "H4–Ti(s)": [1.95], "Si5–Si(s)": [2.52], "Si5–Ti(s)": [2.53], "H8–Ti(s)": [1.84]}, "own_bonds_Å": {"Si1–H2": 1.5, "Si1–H3": 1.5, "Si1–H4": 1.58, "Si1–Si5": 2.81, "Si5–H6": 1.51, "Si5–H7": 1.51}, "bader_charge_e": -0.62, "bader_charges_e": {"Si1": 1.68, "H2": -0.64, "H3": -0.63, "H4": -0.64, "Si5": 1.28, "H6": -0.64, "H7": -0.65, "H8": -0.38}, "work_function_eV": {"the_layer_alone": 4.35, "with_it": 4.38}, "wavenumbers_cm-1": "587i 98 105 148 191 268 286 386 403 444 549 586 593 629 718 878 926 1144 1392 1618 2010 2031 2117 2137", "to_the_nearest_spectators_Å": ["H3–H(l) 2.39", "H6–H(l) 2.88", "Si5–H(l) 4.01"], "structure_Å": "Si1 0.00 0.00 1.62; H2 1.32 0.27 2.27; H3 -1.05 -0.16 2.67; H4 -0.45 1.41 1.06; Si5 -0.21 -2.79 1.44; H6 0.93 -2.82 2.42; H7 -1.45 -2.81 2.30; H8 0.33 -4.54 0.64; Ti(s) -0.51 1.23 -0.89; Si(s) 0.16 -1.16 -0.45; Ti(s) -0.02 -3.65 -0.93; H(l) -2.13 1.68 3.74; H(l) 2.90 -4.91 2.67; H(l) -2.03 -5.97 3.06"}}, "notes": ["On the clean face's lowest proposed path DFT found no saddle, as it only falls towards the products, so there is no top to compare.", "Some of the clean face's values are from a cell of another width.", "Past the top further bonds part, to give SiH3* + SiH2* + H*, so the path doesn't end at the equation's products.", "In RPBE the reactant lies above the free molecule at this structure, so barriers and rates from that state mean little there."], "doubts": ["Some of these results are doubtful; see the notes after them."], "notes_on_the_results": {"doubts": ["In rev-vdW-DF2 2 of 5 starts of Si2H6* didn't stay as they were. The lowest of those became SiH3SiH2* + H*, 0.04 eV above the given state, which may be short-lived.", "On PET-MAD 12 of 56 starts of Si2H6* broke up, so it may split where it reaches the slab, as most of those starts put it in a ready hole in the layer. Its state is only the lowest that stayed whole."]}, "run_times": ["a search for a fragment's layers with the learned potential PET-MAD (192 atoms): 5,663 s on 16 vCPUs (AMD EPYC).", "anneals by molecular dynamics, and relaxations with a learned potential, and not DFT (132 atoms): 143 s on one shared H100.", "relaxations with a learned potential, and not DFT (132 atoms): 3 s on one shared H100.", "rev-vdW-DF2 relaxation of a slab in our DFT code, 4 runs (132 atoms): 192 to 464 s each on 16 vCPUs (AMD EPYC).", "rev-vdW-DF2 single point on a slab in our DFT code, with a search for lower electronic states, 3 runs (132 to 140 atoms): 32 to 344 s each on 16 vCPUs (AMD EPYC).", "a search for a fragment's poses with the learned potential PET-MAD (104 atoms): 410 s on 16 vCPUs (Intel Xeon).", "a search for a step's saddles with the learned potential PET-MAD, 2 runs (104 to 140 atoms): 1,384 to 3,663 s each on 16 vCPUs (AMD EPYC).", "a search for a fragment's poses among spectators with the learned potential PET-MAD (140 atoms): 1,138 s on 16 vCPUs (Intel Xeon).", "rev-vdW-DF2 search for a saddle and its ends in our DFT code, with the learned potential PET-MAD choosing the steps (140 atoms): 3,258 s on 16 vCPUs (Intel Xeon).", "r²SCAN+rVV10 single point on a slab in our DFT code, with a search for lower electronic states, 2 runs (132 to 140 atoms): 161 to 206 s each on 16 vCPUs (AMD EPYC, Intel Xeon).", "optB88-vdW single point on a slab in our DFT code, with a search for lower electronic states, 2 runs (132 to 140 atoms): 51 to 52 s each on 16 vCPUs (AMD EPYC).", "RPBE single point on a slab in our DFT code, with a search for lower electronic states, 2 runs (132 to 140 atoms): 50 to 62 s each on 16 vCPUs (AMD EPYC, Intel Xeon).", "rev-vdW-DF2 force constants of an adsorbate by finite differences in our DFT code, 2 runs (140 atoms): 809 to 1,207 s each on 16 vCPUs (Intel Xeon)."]}